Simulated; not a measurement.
{"formula": "Mn2CrO4", "space_group": "C2/c", "property": "electronic permittivity and Born charges", "method": {"name": "HSE06 perturbation theory, with the ions held, on the structure from r²SCAN+U (U = 1.7 eV on Mn and 1 eV on Cr), in its magnetic order and averaged over that order's domains", "program": "dft", "known_error": "In our tests of HSE06 on 15 magnetic insulators, beside four in which it gave no value or didn't finish, the electronic permittivity was typically 6% from the measured one, and no crystal's mean error was much over 10%, except in two compounds of Eu, whose values were 20 and 51% too high."}, "notes": ["The indices and the reflectance, at normal incidence, hold well below the gap and above the vibrations, and the polarisability is by Clausius and Mossotti's relation. A single permittivity is a mean over directions, and the single index and the reflectance follow from the mean electronic permittivity. The principal indices are listed lowest first, and the birefringence is their spread.", "Tensors have x along a and y in the plane of a and b, and a Born tensor is that of the atom at its site's listed position, with a row for each direction of the field. An element's sites are numbered in the structure's order.", "The structure's stability wasn't tested in HSE06.", "The remaining notes are on the crystal's structure and ground state.", "In our tests on oxides, the gap in r²SCAN with a U missed measured ones by 0.5 eV on average, and was about as often too wide as too narrow.", "r²SCAN+U can choose the wrong magnetic order, or give one to a crystal that really has none."], "caution": "Some of these results are doubtful; see the notes after them.", "structure": {"cell": {"a": 8.242, "b": 8.425, "c": 5.975, "beta": 132.25}, "sites": [["Mn", "4c", 0.25, 0.25, 0], ["Mn", "4e", 0, 0.3809, 0.25], ["Cr", "4a", 0, 0, 0], ["O", "8f", 0.0181, 0.2354, -0.001], ["O", "8f", 0.2201, 0.0154, 0.954]], "relaxed_in": "r²SCAN+U (U = 1.7 eV on Mn and 1 eV on Cr)", "starting_structure": "a calculated one from the Materials Project"}, "values": {"electronic_permittivity": 4.67, "refractive_index": 2.16, "principal_refractive_indices": [2.068, 2.183, 2.226], "birefringence": 0.158, "reflectance_below_the_gap": 0.135, "electronic_polarisability_Å3_per_formula_unit": 10.1, "electronic_permittivity_tensor": [[4.95, 0, -0.04], [0, 4.77, 0], [-0.04, 0, 4.28]], "born_charges_e": [{"site": "Mn1", "mean": 3.09, "tensor": [[3.61, 0.79, 0.57], [0.84, 3.12, 0.44], [0.37, 0.53, 2.54]]}, {"site": "Mn2", "mean": 2.34, "tensor": [[2.39, 0, -0.07], [0, 2.36, 0], [0.05, 0, 2.28]]}, {"site": "Cr", "mean": 2.99, "tensor": [[2.89, 1.03, -0.6], [0.81, 3.06, -0.57], [-0.54, -0.33, 3.01]]}, {"site": "O1", "mean": -2.15, "tensor": [[-2.47, -0.17, 0.08], [-0.1, -2.23, -0.14], [0.07, -0.12, -1.75]]}, {"site": "O2", "mean": -2.06, "tensor": [[-1.98, -0.04, -0.03], [-0.1, -2.04, -0.01], [-0.01, -0.01, -2.17]]}]}, "ground_state": {"method": "r²SCAN+U", "program": "dft", "energy_above_hull_meV_per_atom": 7, "magnetic_order": "antiferromagnetic"}, "notes_on_the_results": {"notes": ["Where the gap without exact exchange is narrow or closed, as it is here, HSE06's electronic permittivity can be far off."]}, "run_times": {"this_property": ["HSE06 single point (14 atoms, 60 k-points, spin-polarised): 6.2 min on 16 vCPUs (Intel Xeon).", "HSE06 DFPT permittivity and Born charges with their ground state (14 atoms, 60 k-points, further k-points of its own for the field's response, spin-polarised): 8.0 min on 32 vCPUs (Intel Xeon).", "Together these used 5.9 vCPU-hours."]}}